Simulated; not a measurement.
{"formula": "NdCuMgSe3", "space_group": "P2_1/m", "property": "band gap", "method": {"name": "HSE06, without phonons or spin–orbit coupling", "program": "our DFT code", "known_error": "In our tests on 80 compounds of Cu or Ag, HSE06 missed the measured gap by 0.35 eV on average, and was usually too narrow."}, "notes": ["Real 4f levels can lie within the gap, and absorb light below it.", "Coordinates of k are in the reciprocal axes of the conventional cell.", "The remaining notes are on the crystal's structure and ground state.", "Nd is calculated as trivalent, with its 4f electrons held in the core, so their moment and levels are left out. Its PAW file is pslibrary's, regenerated with an added f projector that was set by agreement with VASP."], "structure": {"cell": {"a": 7.997, "b": 3.954, "c": 8.716, "beta": 102.8}, "sites": [["Nd", "2e", 0.1859, 0.25, 0.2443], ["Cu", "2e", 0.075, 0.25, 0.5767], ["Mg", "2e", 0.6608, 0.25, 0.1561], ["Se", "2e", 0.0992, 0.25, 0.8632], ["Se", "2e", 0.5738, 0.25, 0.8431], ["Se", "2e", 0.757, 0.25, 0.4813]], "relaxed_in": "r²SCAN", "starting_structure": "a calculated one from the Alexandria database"}, "values": {"band_gap_eV": 1.44, "gap_type": "indirect", "valence_top_at": "Γ", "conduction_bottom_at": "zone-boundary point k = (0, 0, 0.5)", "least_direct_gap_eV": 1.48, "least_direct_gap_at": "zone-boundary point k = (0, 0, 0.5)"}, "ground_state": {"method": "r²SCAN", "program": "our DFT code", "energy_above_hull_meV_per_atom": 12, "band_gap_eV": 0.87, "magnetic_order_without_4f_moments": "none"}, "run_times": {"this_property": ["Our DFT code, HSE06 single point with band energies (12 atoms, 70 k-points, bands at 2 k-points): 3.3 min on 16 vCPUs (Intel Xeon)."]}}